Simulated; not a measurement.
{"material": "amorphous Fe₅₈B₃₅Co₇", "nominal_atomic_percent": {"B": 35.0, "Co": 7.0, "Fe": 58.0}, "how_its_cells_were_made": "The learned potential PET-OMat-S 1.0 cooled 4 melts of about 100 atoms (starting temperature 2500 K) at 67 to 69 K/ps, with its pressure corrected to DFT's, to 45% of their starting temperature, and then to 300 K in a few ps. VASP, in r²SCAN at one k-point, with collinear spin from a ferromagnetic start, then relaxed each glass's atoms and volume at 0 K. So fast a quench leaves more disorder than a real glass has, and the composition may really crystallise or unmix.", "cell": "Number 2 of 4. One cell's values scatter about the glass's.", "atoms_in_the_cell": {"B": 35, "Co": 7, "Fe": 58}, "structure": {"method": "A learned potential's quench, relaxed in r²SCAN by VASP.", "cubic_cell_side_angstrom": 9.796, "positions_angstrom": {"B": [[6.75, 3.98, 6.43], [4.29, 5.5, 1.21], [0.09, 5.22, 6.97], [8.73, 7.14, 2.78], [8.16, 3.82, 3.69], [3.99, 4.08, 0.08], [6.05, 7.64, 1.5], [5.09, 1.63, 1.94], [2.32, 8.82, 9.55], [4.74, 5.06, 2.89], [5.32, 8.65, 4.68], [1.9, 5.36, 4.25], [1.15, 0.74, 3.3], [8.08, 9.4, 9.59], [1.62, 5.07, 7.89], [9.57, 9.74, 6.95], [1.54, 2.28, 2.54], [4.23, 1.67, 4.94], [5.05, 2.05, 7.74], [4.13, 5.69, 9.25], [0.32, 5.35, 5.24], [8.83, 3.39, 2.13], [3.87, 1.46, 8.82], [2.79, 8.64, 1.47], [1.42, 5.58, 2.44], [7.69, 0.65, 3.25], [8.08, 5.73, 0.04], [2.18, 7.99, 5.23], [4.75, 7.05, 8.29], [7.37, 1.19, 9.45], [8.68, 7.95, 4.44], [8.68, 1.57, 6.52], [3.71, 7.7, 4.25], [9.48, 9.22, 0.79], [5.86, 8.18, 7.42]], "Co": [[7.05, 8.31, 3.26], [6.91, 7.85, 5.74], [1.76, 6.37, 6.21], [5.69, 0.66, 3.81], [2.13, 2.1, 4.59], [3.13, 2.47, 0.88], [0.14, 8.54, 8.75]], "Fe": [[7.9, 3.56, 0.19], [6.01, 8.75, 9.42], [1.9, 1.01, 8.83], [1.0, 7.45, 1.23], [4.03, 0.22, 0.61], [8.06, 9.79, 5.16], [8.8, 3.75, 5.83], [0.09, 6.1, 8.96], [8.23, 5.88, 4.41], [2.77, 4.01, 2.72], [3.63, 5.24, 7.33], [0.46, 4.06, 3.55], [3.46, 9.62, 5.08], [9.31, 1.88, 4.09], [0.22, 3.47, 8.21], [4.14, 7.51, 6.27], [3.26, 1.51, 6.76], [3.85, 5.29, 4.85], [3.98, 9.15, 8.11], [8.79, 1.37, 1.41], [2.1, 8.73, 3.28], [9.35, 9.21, 2.83], [5.99, 5.92, 6.64], [7.56, 9.66, 7.56], [0.72, 3.08, 0.79], [6.11, 6.1, 9.79], [6.31, 4.47, 4.4], [7.01, 2.51, 2.58], [5.6, 2.0, 9.74], [7.93, 4.92, 7.86], [5.53, 6.69, 3.97], [5.57, 4.08, 8.4], [8.11, 7.63, 0.92], [2.71, 3.26, 8.31], [6.65, 0.16, 1.51], [9.4, 5.39, 1.65], [3.15, 6.53, 2.63], [0.64, 6.96, 3.92], [9.35, 1.23, 8.8], [7.03, 2.24, 5.08], [4.78, 3.31, 6.15], [9.36, 7.5, 6.45], [7.69, 7.31, 8.25], [7.13, 2.32, 7.64], [1.83, 8.96, 7.1], [7.05, 5.68, 2.19], [4.07, 7.46, 0.49], [2.44, 7.04, 8.48], [4.61, 8.7, 2.59], [4.71, 2.98, 3.55], [1.39, 0.42, 1.24], [5.52, 0.32, 6.33], [2.12, 5.12, 0.31], [5.47, 3.84, 1.41], [0.65, 9.45, 5.02], [0.89, 1.69, 6.58], [3.3, 1.05, 2.88], [1.84, 3.92, 5.98]]}}, "density": {"method": "The volume that VASP's r²SCAN gave after the learned potential's quench.", "known_error": "Against 31 measured amorphous metals it was 3% high on average, and its root-mean-square error in a change was 9%.", "g_per_cm3": 7.12}}